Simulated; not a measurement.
{"formula": "LaNiZn2Ga", "space_group": "Imm2", "property": "Bader charges", "method": {"name": "r²SCAN, with Bader's analysis of the density", "program": "our DFT code", "known_error": "In our tests on over 100 crystals, our DFT code's and VASP's mean charges of an element differed by 0.01 e in the median, and by about 0.3 e at most, in perchlorates, where our DFT code's match a calculation with all the electrons."}, "notes": ["Sites are numbered by element in the order of the structure's list, and are given only where an element's atoms differ by 0.05 e or more.", "A Bader charge is not an oxidation state: in a salt it's usually smaller, and in an alloy it also counts how the atoms share the space.", "Our own script averages the atoms' charges, and gives any maximum of the density on a bond between two like atoms of a non-metal or metalloid to those atoms.", "Electrons between the atoms, as in an electride, count as an atom's unless the density has a maximum there."], "structure": {"cell": {"a": 4.211, "b": 4.252, "c": 10.277}, "sites": [["La", "2a", 0, 0, 0], ["Ni", "2a", 0, 0, 0.379], ["Zn", "2a", 0, 0, 0.6139], ["Zn", "2b", 0, 0.5, 0.2588], ["Ga", "2b", 0, 0.5, 0.7602]], "relaxed_in": "r²SCAN", "starting_structure": "a calculated one from the Alexandria database"}, "values": {"mean_charges_e": {"La": 1.52, "Ni": -0.69, "Zn": -0.29, "Ga": -0.25}, "charges_of_unlike_sites_e": {"Zn1": -0.43, "Zn2": -0.15}, "mean_basin_volumes_Å3": {"La": 22.0, "Ni": 17.1, "Zn": 17.3, "Ga": 18.4}}, "ground_state": {"method": "r²SCAN", "program": "our DFT code", "energy_above_hull_meV_per_atom": 67, "magnetic_order": "none"}, "run_times": {"this_property": ["Our DFT code, r²SCAN single point with Bader charges (5 atoms, 960 k-points): 34 s on 4 vCPUs (AMD EPYC)."]}}